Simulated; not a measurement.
{"formula": "Ti8Rh7Al15", "space_group": "Imm2", "property": "electric field gradients and quadrupole couplings", "method": {"name": "r²SCAN", "program": "dft", "known_error": "In our tests on 74 crystals, 83 quadrupole couplings of various elements lay typically 10% from the measured ones, and within 25% four times in five, though small ones can be far off."}, "notes": ["The gradients are for atoms at rest. Vzz is the tensor's principal value of largest size. A coupling is the size of eQVzz/h, for the isotope's tabulated quadrupole moment Q (Stone, IAEA, INDC(NDS)-0833, 2021). A site's number counts its element's sites in the structure's order."], "caution": "Some of these results are doubtful; see the notes after them.", "structure": {"cell": {"a": 8.579, "b": 8.611, "c": 12.15}, "sites": [["Ti", "2a", 0, 0, 0], ["Ti", "2a", 0, 0, 0.4258], ["Ti", "4c", 0.2435, 0, 0.5972], ["Ti", "8e", 0.214, 0.2126, 0.2219], ["Rh", "2a", 0, 0, 0.7166], ["Rh", "2b", 0, 0.5, 0.2151], ["Rh", "2b", 0, 0.5, 0.7173], ["Rh", "8e", 0.2501, 0.2483, 0.4679], ["Al", "2a", 0, 0, 0.2135], ["Al", "4c", 0.2438, 0, 0.8395], ["Al", "4c", 0.3067, 0, 0.0636], ["Al", "4c", 0.311, 0, 0.3721], ["Al", "4d", 0, 0.2423, 0.8395], ["Al", "4d", 0, 0.2439, 0.596], ["Al", "4d", 0, 0.3028, 0.0649], ["Al", "4d", 0, 0.3116, 0.3727]], "relaxed_in": "r²SCAN", "starting_structure": "a calculated one from the Materials Project"}, "values": {"sites": {"Ti1": {"Vzz_1e21_V_per_m2": 2.88, "asymmetry": 0.34, "isotope": "49Ti", "quadrupole_coupling_size_MHz": 17.2, "highest_NQR_line_MHz": 3.64}, "Ti2": {"Vzz_1e21_V_per_m2": 2.19, "asymmetry": 0.8, "isotope": "49Ti", "quadrupole_coupling_size_MHz": 13.1, "highest_NQR_line_MHz": 2.6}, "Ti3": {"Vzz_1e21_V_per_m2": 1.64, "asymmetry": 0.26, "isotope": "49Ti", "quadrupole_coupling_size_MHz": 9.77, "highest_NQR_line_MHz": 2.08}, "Ti4": {"Vzz_1e21_V_per_m2": 2.82, "asymmetry": 0.56, "isotope": "49Ti", "quadrupole_coupling_size_MHz": 16.9, "highest_NQR_line_MHz": 3.5}, "Rh1": {"Vzz_1e21_V_per_m2": 3.54, "asymmetry": 0.06}, "Rh2": {"Vzz_1e21_V_per_m2": -3.1, "asymmetry": 0.01}, "Rh3": {"Vzz_1e21_V_per_m2": 4.91, "asymmetry": 0.49}, "Rh4": {"Vzz_1e21_V_per_m2": -3.73, "asymmetry": 0.99}, "Al1": {"Vzz_1e21_V_per_m2": 0.09, "asymmetry": 0.27, "Vzz_axis": "along a", "isotope": "27Al", "quadrupole_coupling_size_MHz": 0.308, "highest_NQR_line_MHz": 0.091}, "Al2": {"Vzz_1e21_V_per_m2": -1.06, "asymmetry": 0.97, "Vzz_axis": "at 68° to its shortest bond (to Rh)", "isotope": "27Al", "quadrupole_coupling_size_MHz": 3.75, "highest_NQR_line_MHz": 0.998}, "Al3": {"Vzz_1e21_V_per_m2": 3.5, "asymmetry": 0.14, "Vzz_axis": "at 83° to its shortest bond (to Rh)", "isotope": "27Al", "quadrupole_coupling_size_MHz": 12.4, "highest_NQR_line_MHz": 3.71}, "Al4": {"Vzz_1e21_V_per_m2": 3.78, "asymmetry": 0.22, "Vzz_axis": "at 81° to its shortest bond (to Rh)", "isotope": "27Al", "quadrupole_coupling_size_MHz": 13.4, "highest_NQR_line_MHz": 3.98}, "Al5": {"Vzz_1e21_V_per_m2": 0.7, "asymmetry": 0.12, "Vzz_axis": "towards a neighbouring Rh", "isotope": "27Al", "quadrupole_coupling_size_MHz": 2.47, "highest_NQR_line_MHz": 0.738}, "Al6": {"Vzz_1e21_V_per_m2": 1.09, "asymmetry": 0.33, "Vzz_axis": "towards a neighbouring Al", "isotope": "27Al", "quadrupole_coupling_size_MHz": 3.85, "highest_NQR_line_MHz": 1.13}, "Al7": {"Vzz_1e21_V_per_m2": 3.74, "asymmetry": 0.26, "Vzz_axis": "at 80° to its shortest bond (to Rh)", "isotope": "27Al", "quadrupole_coupling_size_MHz": 13.3, "highest_NQR_line_MHz": 3.93}, "Al8": {"Vzz_1e21_V_per_m2": 3.32, "asymmetry": 0.23, "Vzz_axis": "at 84° to its shortest bond (to Rh)", "isotope": "27Al", "quadrupole_coupling_size_MHz": 11.8, "highest_NQR_line_MHz": 3.49}}}, "ground_state": {"method": "r²SCAN", "program": "dft", "energy_above_hull_meV_per_atom": 0, "magnetic_order": "none"}, "notes_on_the_results": {"notes": ["By Löwdin's projections, Al3's p orbital along the axis of Vzz holds 0.66 electrons, and the two across it 0.82 each on average; Al4's p orbital along the axis of Vzz holds 0.66 electrons, and the two across it 0.85 each on average; Al7's p orbital along the axis of Vzz holds 0.67 electrons, and the two across it 0.87 each on average. These counts move charge from anions to cations, so they compare only between sites with like neighbours, and to about 0.03 electron. In our tests an imbalance of under 0.2 electron followed the gradient poorly.", "At Ti1, Ti2, Ti3, Ti4, Rh1, Rh2, Rh3 and Rh4, a coarser mesh of k-points may change the gradient by up to a quarter, or by 0.04 × 10²¹ V/m² where it is small.", "Where the asymmetry is near 1, Vzz's sign and axis say little."]}, "run_times": {"this_property": ["r²SCAN single point with electric field gradients, 2 runs (30 atoms): 39 s (5×5×5 k-mesh) and 52 s (6×6×6 k-mesh) on 16 vCPUs (Intel Xeon).", "r²SCAN single point (30 atoms, 192 k-points): 2.2 min on 16 vCPUs (Intel Xeon).", "Together these used 60 vCPU-minutes."]}}